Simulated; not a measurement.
{"series": "Ru(PF3)*, on the clean faces of conductors", "what_changes": "the face", "about": "These values are gathered from the members' own records, and the series may have further members that aren't given here. A pair of members is compared in the methods that have both. The methods disagree on it if two put it in opposite orders, each by more than any stated margin, and it's otherwise too close to tell if one is within that margin. Signs are counted likewise. A percentage is null where the mean size is within the margin. Agreement between methods doesn't show that they're right.", "quantities": [{"quantity": "the energy of Ru(solid) + 3 HF(g) + PH3(g) → Ru(PF3)* + 3 H2(g), in eV", "methods_and_checks": ["Plane-wave PAW DFT. rev-vdW-DF2 made the structures and vibrations, from starts that learned potentials proposed, and r²SCAN+rVV10, optB88-vdW and RPBE are single points on those structures. optB88-vdW is close kin to rev-vdW-DF2, so their agreement shows little, and RPBE has no dispersion, so it binds large fragments too weakly. A star marks what is adsorbed. Each fragment is alone in its cell on a clean face, where a film that grows is crowded and rough. Energies are electronic, with no zero-point energy unless they say so. Against 9 binding energies of H, O and small molecules on Ru, Rh and Ir, derived from measurements, the mean absolute error was 0.33 eV (29% of the mean size) in rev-vdW-DF2, 0.49 (43%) in r²SCAN+rVV10, 0.33 (29%) in optB88-vdW and 0.29 (25%) in RPBE. In rev-vdW-DF2, all of them were too strong. RPBE's error is mostly that of NH₃ and two alkanes, which it binds too weakly or not at all. In rev-vdW-DF2, 7 differences between them of over 0.2 eV (0.61 on average) were 25% off, and 100% had the right sign. So rev-vdW-DF2 missed our pass mark (0.2 eV and 25%, with differences under 50% off and 85% right in sign). Trends between faces are barely tested. No measured case had a halogen, a precursor or a large ligand, or was on Mo or a compound. In all 26 whole reactions that were checked against tabulated enthalpies (of metal halides, carbonyls and RuO₄), all four methods put the way from the gaseous precursor to the film too far uphill, by a mean 1.6 to 1.9 eV a molecule (47% to 57% of the mean size). Their spread doesn't show this error, and how it's shared among the steps is unknown."], "members": [{"member": "CsCl-type RuSi(110)", "rev-vdW-DF2": -1.21, "r²SCAN+rVV10": -1.57, "optB88-vdW": -1.44, "RPBE": -0.54}, {"member": "Ru(0001)", "note": "It has a ligand that touches its Ru only by another atom than the usual P, which is 3.43 Å away. It is 0.45 eV higher in rev-vdW-DF2 in the lowest pose found with no bond past the usual limit.", "rev-vdW-DF2": -1.83, "r²SCAN+rVV10": -2.26, "optB88-vdW": -2.04, "RPBE": -0.86}, {"member": "RuAl(100)", "rev-vdW-DF2": -1.8, "r²SCAN+rVV10": -1.7, "optB88-vdW": -2.08, "RPBE": -1.44}, {"member": "RuAl(110)", "rev-vdW-DF2": -1.34, "r²SCAN+rVV10": -1.58, "optB88-vdW": -1.56, "RPBE": -0.64}], "agreement": {"margin": 0.05, "all methods but RPBE": {"on_each_member's_sign": {"agree": 4, "disagree": 0}, "on_each_pair's_order": {"agree": 4, "disagree": 0, "too_close_to_tell": 2}}, "all methods": {"on_each_member's_sign": {"agree": 4, "disagree": 0}, "on_each_pair's_order": {"agree": 4, "disagree": 1, "too_close_to_tell": 1}}, "r²SCAN+rVV10 against rev-vdW-DF2": {"on_each_member's_sign": {"agree": 4, "disagree": 0}, "on_each_pair's_order": {"agree": 4, "disagree": 0, "too_close_to_tell": 2}, "mean_difference": -0.232, "mean_absolute_difference_as_percent_of_the_mean_size": 18.3, "mean_absolute_difference_in_changes_between_members_as_percent_of_their_mean_size": 73.7}, "optB88-vdW against rev-vdW-DF2": {"on_each_member's_sign": {"agree": 4, "disagree": 0}, "on_each_pair's_order": {"agree": 5, "disagree": 0, "too_close_to_tell": 1}, "mean_difference": -0.235, "mean_absolute_difference_as_percent_of_the_mean_size": 15.2, "mean_absolute_difference_in_changes_between_members_as_percent_of_their_mean_size": 9.5}, "RPBE against rev-vdW-DF2": {"on_each_member's_sign": {"agree": 4, "disagree": 0}, "on_each_pair's_order": {"agree": 5, "disagree": 0, "too_close_to_tell": 1}, "mean_difference": 0.675, "mean_absolute_difference_as_percent_of_the_mean_size": 43.7, "mean_absolute_difference_in_changes_between_members_as_percent_of_their_mean_size": 80.2}}}]}